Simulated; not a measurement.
{"formula": "La2Ni4ZnP3", "space_group": "P-4m2", "property": "orbital make-up of the electronic states", "method": {"name": "r²SCAN, with Löwdin's projections of the states", "program": "our DFT code", "known_error": "In our tests on 61 crystals, our DFT code and VASP agreed within 0.05 eV on a centre and 1 point on a share nine times in ten, but another choice of orbitals often changes a share by 10 to 60% of itself, and typically moves a centre by 0.1 eV, or by 0.3 for an early metal's d and 0.7 for a metal's p."}, "notes": ["Our DFT code projects the states on free atoms' orbitals, made orthogonal by Löwdin's method, and our own script averages over energy, so counts and shares are approximate.", "A shell's centre is the mean energy of the middle 80% of its filled states, over all its element's atoms, and its marks are the means around their 10% and 90% points. Its count includes its share of the bonds, so a formally empty shell has one too.", "In our tests against measurement (in arXiv:1505.05245 and arXiv:2007.11150), r²SCAN put the d states of Zn and Cd 1.6 to 3.2 eV too high.", "Energies are from the Fermi level, and states are counted down to −12 eV, or −17 for La 5d, Zn 3d and P 3p. A shell may have gaps between its marks, so its centre is a mean and needn't be a level. Weight in a distant band can pull a mark far out, and the centre too.", "Densities of states are of both spins, and are converged to about 5%, except beside narrow peaks and in dips. Those at the Fermi level are averaged over about 0.1 eV, so beside a steep edge they take in its tail.", "The rest of the states lies in shells that aren't named, such as most elements' outer s, or in no orbital, as between the atoms. Most metals' empty p shells aren't projected on, so their neighbours' counts and shares take in part of that weight.", "The d shell of La is wide enough to take in part of the neighbours' states, so its weight in the filled states and at the Fermi level can be too high.", "The f shell of La is empty in the free atom, so its count is mixed in from other states, and its weight in the filled states and at the Fermi level depends much on the projection."], "values": {"filled_shells": {"La 5d": {"electrons_per_atom": 2.5, "centre_eV": -3.18, "lower_mark_eV": null, "upper_mark_eV": -0.4}, "La 4f": {"electrons_per_atom": 0.2, "centre_eV": -2.16, "lower_mark_eV": -5.7, "upper_mark_eV": -0.3}, "Ni 3d": {"electrons_per_atom": 8.9, "centre_eV": -2.09, "lower_mark_eV": -3.9, "upper_mark_eV": -0.8}, "Zn 3d": {"electrons_per_atom": 9.9, "centre_eV": -7.77, "lower_mark_eV": -7.9, "upper_mark_eV": -7.4}, "P 3p": {"electrons_per_atom": 3.9, "centre_eV": -4.2, "lower_mark_eV": -6.3, "upper_mark_eV": -1.3}}, "states_at_the_fermi_level_per_eV_per_atom": 0.56, "mean_states_per_eV_per_atom_in_ranges_from_the_fermi_level": {"−1.5 to 0 eV": 0.78, "−0.3 to 0 eV": 0.59, "0 to 0.3 eV": 0.49, "0 to 1.5 eV": 0.34}, "shares_at_the_fermi_level_percent": {"Ni 3d": 38, "La 5d": 24, "P 3p": 17, "La 4f": 4, "the rest": 17}, "states_at_the_fermi_level_per_eV_per_atom_of_its_element": {"La 5d": 0.67, "La 4f": 0.099, "Ni 3d": 0.53, "Zn 3d": 0.014, "P 3p": 0.31}}, "structure": {"cell": {"a": 4.062, "c": 9.433}, "sites": [["La", "2g", 0, 0.5, 0.2438], ["Ni", "1a", 0, 0, 0], ["Ni", "1b", 0.5, 0.5, 0], ["Ni", "2g", 0, 0.5, 0.6258], ["Zn", "1c", 0.5, 0.5, 0.5], ["P", "1d", 0, 0, 0.5], ["P", "2g", 0, 0.5, 0.8733]], "relaxed_in": "r²SCAN", "starting_structure": "a calculated one from the Alexandria database"}, "ground_state": {"method": "r²SCAN", "program": "our DFT code", "energy_above_hull_meV_per_atom": 58, "magnetic_order": "none"}, "notes_on_the_results": {"notes": ["Part of La 5d lies far down, among the s bands, which pull its lower mark down to −9.2 eV, so that isn't given as a value.", "Within 1.5 eV of the Fermi level the density of states, per eV and atom and averaged over about 0.1 eV, is highest (1.20) at the lower end of that range. Within 1.5 eV of the Fermi level it is lowest (0.19) at the upper end of that range."]}, "run_times": {"this_property": ["Our DFT code, r²SCAN single point with density of states (10 atoms, 324 k-points, 1,792-point k-mesh for the density of states): 27 s on 16 vCPUs (AMD EPYC)."]}}